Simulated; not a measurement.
{"formula": "Ru2ZnGe", "space_group": "Fm-3m", "property": "plasma frequency and Fermi velocity", "method": {"name": "r²SCAN", "program": "The DFT code and BoltzTraP2 26.3.1", "known_error": "In our tests on 28 metals, its plasma frequencies missed the measured ones by 13% in the median and were mostly too high, most of all in the magnets Fe and FeSn, at 1.7 and 2.6 times the measured."}, "notes": ["BoltzTraP2 interpolated the bands from 145 irreducible k-points. The sums over the Fermi surface are at 300 K, without spin–orbit coupling. The plasma frequency is Drude's, unscreened. All electrons are taken to have one mean free path λ, which isn't calculated. Correlations that make electrons heavier are left out.", "These are the figures of the magnetic order that is given, and can change much with that order."], "caution": "The crystal's structure or ground state is in some doubt; see the notes after the results.", "values": {"plasma_frequency_eV": 6.88, "rms_fermi_velocity_1e5_m_per_s": 5.26, "resistivity_times_mean_free_path_1e-16_ohm_m2": 6.38, "spin_polarisation_of_current_percent": -5}, "structure": {"cell": {"a": 5.976}, "sites": [["Ru", "8c", 0.25, 0.25, 0.25], ["Zn", "4a", 0, 0, 0], ["Ge", "4b", 0.5, 0.5, 0.5]], "relaxed_in": "r²SCAN", "starting_structure": "a calculated one from the Alexandria database"}, "ground_state": {"method": "r²SCAN", "program": "dft", "energy_above_hull_meV_per_atom": 45, "magnetic_order": "ferromagnetic", "kind_of_order_is_decided_in_this_method": false}, "notes_on_the_results": {"notes": ["The mean plasma frequency is 4.73 eV for the majority spin and 5.00 eV for the minority spin, which add in squares. In these sums the two spins have 0.38 and 0.49 states per eV and atom, with root-mean-square velocities of 5.48 and 5.09 × 10⁵ m/s. With one relaxation time, the current's spin polarisation is 5%, in favour of the minority spin.", "The remaining notes are on the crystal's structure and ground state.", "The magnetic order is undecided, since the lowest states are too close to rank with confidence. DFT often gives a metal weak moments that the real one lacks, so this one's may not be real."]}, "run_times": {"this_property": ["r²SCAN single point with band energies, 3 runs (4 atoms, 16×16×16 k-mesh, spin-polarised): from 12 s (bands at 56 k-points) to 22 s (bands at 320 k-points) on 4 vCPUs (AMD EPYC), summing to 48 s.", "BoltzTraP2, band interpolation and Boltzmann transport, 2 runs (4 atoms, 12 bands): 21 s (56 irreducible k-points) and 24 s (145 irreducible k-points) on 4 vCPUs (AMD EPYC).", "Together these used 6.2 vCPU-minutes."]}}